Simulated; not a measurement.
{"formula": "C22H20N2O8", "space_group": "P-1", "property": "electric field gradients and quadrupole couplings", "method": {"name": "r²SCAN+rVV10", "program": "dft", "known_error": "In our tests on 74 crystals, 83 quadrupole couplings of various elements lay typically 10% from the measured ones, and within 25% four times in five, though small ones can be far off."}, "notes": ["The gradients are for atoms at rest. Vzz is the tensor's principal value of largest size. A coupling is the size of eQVzz/h, for the isotope's tabulated quadrupole moment Q (Stone, IAEA, INDC(NDS)-0833, 2021). A site's number counts its element's sites in the structure's order.", "Our tests had no ²H, and no ¹⁴N in a molecule. Where water or a CH₃, NH₃ or NH₄ group turns, a measured coupling is an average, and can be far smaller.", "The remaining notes are on the crystal's structure and ground state.", "In a crystal of molecules, the gap in r²SCAN+rVV10 was typically 35 to 45% narrower than by G₀W₀ in our tests."], "caution": "Some of these results are doubtful; see the notes after them.", "values": {"sites": {"C1": {"Vzz_1e21_V_per_m2": -3.16, "asymmetry": 0.63}, "C2": {"Vzz_1e21_V_per_m2": 3.12, "asymmetry": 0.13}, "C3": {"Vzz_1e21_V_per_m2": 3.3, "asymmetry": 0.1}, "C4": {"Vzz_1e21_V_per_m2": 3.36, "asymmetry": 0.55}, "C5": {"Vzz_1e21_V_per_m2": 2.77, "asymmetry": 0.24}, "C6": {"Vzz_1e21_V_per_m2": 3.34, "asymmetry": 0.34}, "C7": {"Vzz_1e21_V_per_m2": 3.2, "asymmetry": 0.08}, "C8": {"Vzz_1e21_V_per_m2": 2.13, "asymmetry": 0.81}, "C9": {"Vzz_1e21_V_per_m2": 3.99, "asymmetry": 0.28}, "C10": {"Vzz_1e21_V_per_m2": 2.97, "asymmetry": 0.11}, "C11": {"Vzz_1e21_V_per_m2": 3.3, "asymmetry": 0.4}, "H1": {"Vzz_1e21_V_per_m2": 2.83, "asymmetry": 0.06, "isotope": "2H", "quadrupole_coupling_size_MHz": 0.196, "highest_NQR_line_MHz": 0.15}, "H2": {"Vzz_1e21_V_per_m2": 2.91, "asymmetry": 0.04, "isotope": "2H", "quadrupole_coupling_size_MHz": 0.201, "highest_NQR_line_MHz": 0.153}, "H3": {"Vzz_1e21_V_per_m2": 1.88, "asymmetry": 0.17, "isotope": "2H", "quadrupole_coupling_size_MHz": 0.13, "highest_NQR_line_MHz": 0.103}, "H4": {"Vzz_1e21_V_per_m2": 2.81, "asymmetry": 0.04, "isotope": "2H", "quadrupole_coupling_size_MHz": 0.194, "highest_NQR_line_MHz": 0.148}, "H5": {"Vzz_1e21_V_per_m2": 2.31, "asymmetry": 0.02, "isotope": "2H", "quadrupole_coupling_size_MHz": 0.16, "highest_NQR_line_MHz": 0.12}, "H6": {"Vzz_1e21_V_per_m2": 2.6, "asymmetry": 0.05, "isotope": "2H", "quadrupole_coupling_size_MHz": 0.18, "highest_NQR_line_MHz": 0.137}, "H7": {"Vzz_1e21_V_per_m2": 2.87, "asymmetry": 0.05, "isotope": "2H", "quadrupole_coupling_size_MHz": 0.198, "highest_NQR_line_MHz": 0.151}, "H8": {"Vzz_1e21_V_per_m2": 2.56, "asymmetry": 0.02, "isotope": "2H", "quadrupole_coupling_size_MHz": 0.177, "highest_NQR_line_MHz": 0.134}, "H9": {"Vzz_1e21_V_per_m2": 2.49, "asymmetry": 0.07, "isotope": "2H", "quadrupole_coupling_size_MHz": 0.172, "highest_NQR_line_MHz": 0.132}, "H10": {"Vzz_1e21_V_per_m2": 2.81, "asymmetry": 0.07, "isotope": "2H", "quadrupole_coupling_size_MHz": 0.194, "highest_NQR_line_MHz": 0.149}, "O1": {"Vzz_1e21_V_per_m2": -11.8, "asymmetry": 0.75, "isotope": "17O", "quadrupole_coupling_size_MHz": 7.32, "highest_NQR_line_MHz": 2.02}, "O2": {"Vzz_1e21_V_per_m2": 12.9, "asymmetry": 0.16, "isotope": "17O", "quadrupole_coupling_size_MHz": 7.97, "highest_NQR_line_MHz": 2.38}, "O3": {"Vzz_1e21_V_per_m2": -12.3, "asymmetry": 0.6, "isotope": "17O", "quadrupole_coupling_size_MHz": 7.6, "highest_NQR_line_MHz": 2.15}, "O4": {"Vzz_1e21_V_per_m2": -14.4, "asymmetry": 0.21, "isotope": "17O", "quadrupole_coupling_size_MHz": 8.9, "highest_NQR_line_MHz": 2.65}, "N": {"Vzz_1e21_V_per_m2": 2.78, "asymmetry": 0.18, "Vzz_axis": "towards a neighbouring C", "isotope": "14N", "quadrupole_coupling_size_MHz": 1.37, "highest_NQR_line_MHz": 1.09}}}, "structure": {"cell": {"a": 6.139, "b": 7.41, "c": 11.123, "alpha": 90.72, "beta": 82.15, "gamma": 70.05}, "sites": [["C", "2i", 0.0077, 0.333, 0.1711], ["C", "2i", 0.0191, 0.1506, 0.8736], ["C", "2i", 0.0724, 0.7414, 0.2206], ["C", "2i", 0.0741, 0.7227, 0.713], ["C", "2i", 0.0697, 0.2453, 0.6684], ["C", "2i", 0.2258, 0.5377, 0.8421], ["C", "2i", 0.2519, 0.0286, 0.8572], ["C", "2i", 0.3017, 0.121, 0.6509], ["C", "2i", 0.3122, 0.5876, 0.7195], ["C", "2i", 0.392, 0.0125, 0.746], ["C", "2i", 0.457, 0.1025, 0.5308], ["H", "2i", 0.0003, 0.3326, 0.5953], ["H", "2i", 0.0915, 0.8354, 0.0396], ["H", "2i", 0.2292, 0.3566, 0.0323], ["H", "2i", 0.2529, 0.6448, 0.2069], ["H", "2i", 0.2218, 0.8477, 0.5288], ["H", "2i", 0.2335, 0.9467, 0.3951], ["H", "2i", 0.3277, 0.9473, 0.9308], ["H", "2i", 0.3658, 0.2057, 0.4692], ["H", "2i", 0.3885, 0.711, 0.4066], ["H", "2i", 0.4275, 0.0844, 0.2656], ["O", "2i", 0.0128, 0.1684, 0.3663], ["O", "2i", 0.2161, 0.284, 0.1098], ["O", "2i", 0.3197, 0.4303, 0.9188], ["O", "2i", 0.4979, 0.5344, 0.648], ["N", "2i", 0.3336, 0.8483, 0.4489]], "relaxed_in": "r²SCAN+rVV10", "starting_structure": "a measured one from the Crystallography Open Database"}, "ground_state": {"method": "r²SCAN+rVV10", "program": "dft", "energy_above_hull_meV_per_atom": 243, "magnetic_order": "none"}, "notes_on_the_results": {"notes": ["By Löwdin's projections, N's p orbital along the axis of Vzz holds 1.26 electrons, and the two across it 1.42 each on average. These counts move charge from anions to cations, so they compare only between sites with like neighbours, and to about 0.03 electron. In our tests an imbalance of under 0.2 electron followed the gradient poorly.", "Where the asymmetry is near 1, Vzz's sign and axis say little.", "The remaining notes are on the crystal's structure and ground state.", "Its volume ends 6% smaller than in the measured structure from which it began. The calculation leaves out thermal and zero-point expansion."]}, "run_times": {"this_property": ["r²SCAN+rVV10 single point with electric field gradients (52 atoms, 90 k-points): 23 s on 16 vCPUs (AMD EPYC).", "r²SCAN+rVV10 single point (52 atoms, 90 k-points): 30 s on 16 vCPUs (AMD EPYC).", "Together these used 14 vCPU-minutes."]}}